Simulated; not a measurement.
{"material": "amorphous Al₂Sr₂O₅ on 4H-SiC", "family": "amorphous insulators on GaN and silicon carbide", "design": {"channel": "4H-SiC", "host": "Sr", "guest": "Al", "share": 0.5, "nitrogen": 0}, "what": "one cell of amorphous Al₂Sr₂O₅", "formula": "Al24Sr24O60", "method": "Quenched from the melt with the learned potential PET-MAD, which also gave the vibrations, and relaxed with its cell in r²SCAN (our DFT code). The gap with vibrations is from one snapshot, so its difference from the gap at rest is noisy. A gap is at Γ. It passes over one filled level for every 20 anions, and up to as many empty ones that are spread over fewer than ten atoms. Our DFT code is version 0.2.0, and VASP is version 6.6.1, in our patched build r10. PET-MAD gives forces in two ways, as the gradient of its energy and by a quicker direct prediction, which needn't agree with it. This cell was quenched with the gradient, and the glasses in the method's own check against measurements with the direct forces. The optical permittivity is from r²SCAN in VASP.", "check_against_measurements": {"summary": "Barriers for holes were compared with 18 photoemission values from three groups, mostly of simple oxides on GaN. A change of insulator within one group's values was 0.63 eV off, against 1.03 eV for predicting no change, but among the metal oxides alone it was hardly better than predicting no change. Barriers for electrons failed the same check (1.6 eV off, no better than no change), and oxynitrides, the interface's own dipole and the other properties are unchecked.", "properties": {"barrier for holes": {"bar": "missed, with an error in a change of 0.63 eV, where 0.5 was allowed and predicting no change gives 1.03", "least_change_taken_as_resolved": "0.65 eV"}}, "failed": {"barrier for electrons": "an error in a change of 1.63 eV, against a bar of 0.50 and 1.60 for predicting no change"}}, "known_limit": "Against 12 measured cases on GaN and SiC, ten of this method's conduction edges were within about 0.8 eV, as often high as low. MgO's was about 3 eV too low, and that of an oxide of Al and Ti 1.5 eV too high. So a change in the barrier for electrons between insulators was no better than predicting none.", "caveats": ["By our own rule, a cell is partly crystallised if its cations' strongest Bragg peak is over half a perfect crystal's. Glassy ones have 0.15 to 0.4 of it, and some lie between.", "The hybrid's gaps of these glasses can miss those of real films by about 2 eV either way. Silica's is 9.9 eV against a measured 8.9 (Afanas'ev and Stesmans, 2000), and MgO's barriers on GaN are 2.3 eV for holes and 0.1 for electrons, against a measured 1.2 and 2.8 (Supardan and colleagues, 2019)."], "quench_ps": 13.8, "partly_crystallised": false, "density_g_cm3": 3.701, "optical_permittivity_zz": 2.85, "gap_ev": {"r2scan": 3.53, "hse06": 4.513, "dielectric_dependent_pbe0": 6.152, "dielectric_dependent_pbe0_with_vibrations": 5.835}, "cations": {"Al": {"anions_around": 4.083, "median_bond_angstrom": 1.767}, "Sr": {"anions_around": 5.958, "median_bond_angstrom": 2.556}}, "largest_force_left_ev_angstrom": 0.029, "structure_from_learned_potential": {"lattice_angstrom": [[11.821, 0.0, 0.0], [0.0, 11.821, 0.0], [0.0, 0.0, 11.821]], "sites_fractional": [["Al", 0.4989, 0.7135, 0.1613], ["O", 0.516, 0.663, 0.4346], ["O", 0.3435, 0.289, 0.2311], ["Al", 0.6269, 0.092, 0.727], ["Sr", 0.8641, 0.6908, 0.6458], ["O", 0.5676, 0.1782, 0.0953], ["O", 0.0996, 0.1009, 0.4381], ["Sr", 0.3535, 0.1926, 0.7431], ["O", 0.6776, 0.6226, 0.597], ["O", 0.9309, 0.1984, 0.07], ["O", 0.2401, 0.0644, 0.2287], ["O", 0.0069, 0.187, 0.6452], ["O", 0.3383, 0.1374, 0.4348], ["O", 0.9176, 0.9389, 0.5758], ["Sr", 0.7072, 0.866, 0.2299], ["Al", 0.229, 0.0547, 0.3798], ["Sr", 0.282, 0.8492, 0.2107], ["O", 0.1523, 0.4141, 0.8088], ["Al", 0.6239, 0.7324, 0.5098], ["Al", 0.2959, 0.9116, 0.8471], ["O", 0.9007, 0.3817, 0.2068], ["Al", 0.1835, 0.101, 0.9546], ["Al", 0.8728, 0.2048, 0.9325], ["Sr", 0.1975, 0.5891, 0.0671], ["Sr", 0.0183, 0.0494, 0.1928], ["Sr", 0.7035, 0.7033, 0.9632], ["O", 0.5581, 0.3772, 0.9404], ["Sr", 0.1208, 0.8585, 0.551], ["O", 0.8483, 0.6707, 0.1149], ["O", 0.831, 0.0737, 0.8746], ["O", 0.3555, 0.8297, 0.9595], ["O", 0.176, 0.6818, 0.6549], ["Al", 0.0805, 0.2851, 0.7438], ["Al", 0.7616, 0.9424, 0.8834], ["O", 0.9462, 0.2907, 0.8323], ["Sr", 0.4713, 0.1358, 0.2766], ["O", 0.6885, 0.4626, 0.1201], ["O", 0.3038, 0.4232, 0.9608], ["O", 0.9425, 0.5075, 0.6733], ["Sr", 0.9934, 0.0031, 0.7603], ["Al", 0.4202, 0.7058, 0.9127], ["O", 0.8062, 0.5449, 0.3226], ["Al", 0.1697, 0.7061, 0.7994], ["Al", 0.0057, 0.3134, 0.1349], ["Sr", 0.8339, 0.3399, 0.6461], ["Sr", 0.3783, 0.6503, 0.6122], ["O", 0.3849, 0.4629, 0.7141], ["Al", 0.291, 0.4807, 0.8225], ["O", 0.62, 0.3496, 0.5951], ["O", 0.212, 0.0467, 0.6436], ["Sr", 0.9578, 0.4959, 0.8768], ["Al", 0.5993, 0.2344, 0.9622], ["Al", 0.8715, 0.8669, 0.4509], ["O", 0.0786, 0.401, 0.0376], ["Al", 0.6176, 0.2099, 0.5441], ["O", 0.839, 0.3301, 0.4336], ["O", 0.119, 0.7497, 0.1537], ["O", 0.2564, 0.911, 0.4074], ["O", 0.7472, 0.5181, 0.88], ["O", 0.6364, 0.6767, 0.1983], ["O", 0.4942, 0.8636, 0.1748], ["O", 0.5406, 0.8239, 0.5916], ["O", 0.4846, 0.6428, 0.0278], ["O", 0.5334, 0.7195, 0.8147], ["O", 0.2216, 0.2148, 0.0424], ["O", 0.5644, 0.1485, 0.8503], ["O", 0.0919, 0.2418, 0.2307], ["O", 0.1893, 0.2902, 0.6167], ["O", 0.3038, 0.5546, 0.4535], ["Sr", 0.7364, 0.2686, 0.2151], ["Sr", 0.6505, 0.4767, 0.439], ["O", 0.7298, 0.1479, 0.6325], ["Sr", 0.5043, 0.985, 0.9997], ["Sr", 0.3265, 0.3482, 0.4285], ["Sr", 0.0015, 0.8093, 0.9986], ["O", 0.3108, 0.0472, 0.9035], ["O", 0.643, 0.9482, 0.7791], ["Sr", 0.456, 0.4294, 0.1219], ["Sr", 0.1134, 0.5079, 0.5592], ["O", 0.4809, 0.4542, 0.3288], ["O", 0.1637, 0.8552, 0.8092], ["O", 0.6975, 0.909, 0.0125], ["O", 0.6253, 0.1888, 0.3972], ["O", 0.7461, 0.2811, 0.9679], ["O", 0.8502, 0.8302, 0.8428], ["O", 0.0805, 0.0069, 0.9949], ["Al", 0.6957, 0.4249, 0.978], ["Al", 0.1816, 0.333, 0.9515], ["O", 0.5176, 0.1234, 0.6251], ["O", 0.3791, 0.6516, 0.2287], ["Sr", 0.9883, 0.6651, 0.2868], ["O", 0.1569, 0.2072, 0.8491], ["Al", 0.5395, 0.8457, 0.7353], ["O", 0.3016, 0.6336, 0.849], ["Al", 0.4148, 0.584, 0.359], ["Al", 0.2291, 0.2116, 0.1892], ["Sr", 0.3984, 0.9748, 0.5499], ["Al", 0.9074, 0.4301, 0.3479], ["O", 0.0362, 0.4904, 0.3779], ["O", 0.967, 0.7533, 0.4634], ["O", 0.7317, 0.8103, 0.4429], ["O", 0.403, 0.9027, 0.7456], ["Al", 0.7522, 0.582, 0.1896], ["Sr", 0.5859, 0.489, 0.7416], ["O", 0.0813, 0.6525, 0.903], ["Sr", 0.8838, 0.121, 0.4781], ["Al", 0.1384, 0.1543, 0.573], ["O", 0.8775, 0.958, 0.3288]]}, "structure_after_r2scan": {"lattice_angstrom": [[11.886, -0.407, -0.031], [-0.407, 11.988, 0.263], [-0.031, 0.263, 11.704]], "sites_fractional": [["Al", 0.4953, 0.7096, 0.1662], ["O", 0.5075, 0.6695, 0.436], ["O", 0.3441, 0.2889, 0.2275], ["Al", 0.629, 0.0974, 0.7254], ["Sr", 0.8564, 0.6864, 0.6557], ["O", 0.5776, 0.1725, 0.0953], ["O", 0.1022, 0.0937, 0.4436], ["Sr", 0.3584, 0.1866, 0.7439], ["O", 0.6652, 0.6304, 0.6012], ["O", 0.9263, 0.1955, 0.071], ["O", 0.2319, 0.0634, 0.2303], ["O", 0.0136, 0.1817, 0.6434], ["O", 0.3369, 0.1357, 0.4338], ["O", 0.9153, 0.937, 0.58], ["Sr", 0.7113, 0.8586, 0.2258], ["Al", 0.225, 0.0498, 0.3823], ["Sr", 0.2834, 0.8437, 0.2189], ["O", 0.1576, 0.4124, 0.8008], ["Al", 0.6151, 0.7409, 0.5138], ["Al", 0.2967, 0.9102, 0.8522], ["O", 0.9082, 0.3844, 0.1967], ["Al", 0.1845, 0.097, 0.9532], ["Al", 0.8734, 0.2068, 0.93], ["Sr", 0.1905, 0.5811, 0.0809], ["Sr", 0.0138, 0.0452, 0.1835], ["Sr", 0.6993, 0.704, 0.9597], ["O", 0.566, 0.3736, 0.9396], ["Sr", 0.1154, 0.8609, 0.5659], ["O", 0.8397, 0.6897, 0.1226], ["O", 0.8257, 0.0795, 0.8731], ["O", 0.3546, 0.8244, 0.9636], ["O", 0.1769, 0.6824, 0.6556], ["Al", 0.0907, 0.2803, 0.739], ["Al", 0.7584, 0.9454, 0.8844], ["O", 0.9567, 0.2848, 0.8249], ["Sr", 0.4652, 0.1403, 0.272], ["O", 0.6911, 0.4671, 0.1155], ["O", 0.3068, 0.4209, 0.9621], ["O", 0.9359, 0.5101, 0.6659], ["Sr", 0.9872, 0.0043, 0.7669], ["Al", 0.4177, 0.7072, 0.917], ["O", 0.8061, 0.5342, 0.3175], ["Al", 0.1718, 0.7003, 0.802], ["Al", 0.0061, 0.3087, 0.1342], ["Sr", 0.8423, 0.3341, 0.6334], ["Sr", 0.3772, 0.652, 0.613], ["O", 0.3934, 0.4718, 0.7184], ["Al", 0.2961, 0.482, 0.8232], ["O", 0.6316, 0.3525, 0.5875], ["O", 0.2142, 0.0464, 0.6515], ["Sr", 0.9616, 0.4836, 0.8683], ["Al", 0.6075, 0.235, 0.9606], ["Al", 0.8702, 0.8668, 0.4553], ["O", 0.083, 0.3927, 0.0311], ["Al", 0.6207, 0.2155, 0.537], ["O", 0.8538, 0.3185, 0.4239], ["O", 0.1204, 0.7445, 0.1544], ["O", 0.2504, 0.909, 0.4141], ["O", 0.7552, 0.5298, 0.8766], ["O", 0.6283, 0.6652, 0.2079], ["O", 0.4978, 0.8564, 0.179], ["O", 0.5342, 0.8287, 0.5923], ["O", 0.4812, 0.6421, 0.0327], ["O", 0.5309, 0.7302, 0.8206], ["O", 0.2155, 0.2087, 0.043], ["O", 0.5716, 0.1513, 0.8486], ["O", 0.0914, 0.2398, 0.2323], ["O", 0.1996, 0.286, 0.6132], ["O", 0.2989, 0.5466, 0.4596], ["Sr", 0.7376, 0.2701, 0.2219], ["Sr", 0.6425, 0.4976, 0.4375], ["O", 0.7308, 0.1511, 0.6231], ["Sr", 0.5098, 0.9814, 0.0036], ["Sr", 0.322, 0.3438, 0.4286], ["Sr", 0.0051, 0.7993, 0.9944], ["O", 0.3092, 0.0427, 0.9107], ["O", 0.6431, 0.9553, 0.7778], ["Sr", 0.4612, 0.4345, 0.118], ["Sr", 0.1099, 0.517, 0.5526], ["O", 0.4728, 0.4626, 0.3318], ["O", 0.166, 0.8469, 0.8117], ["O", 0.6925, 0.9044, 0.013], ["O", 0.6182, 0.1986, 0.3897], ["O", 0.7558, 0.2913, 0.9591], ["O", 0.8461, 0.84, 0.8479], ["O", 0.0719, 0.0035, 0.9854], ["Al", 0.7037, 0.4291, 0.9749], ["Al", 0.1836, 0.3282, 0.9494], ["O", 0.5189, 0.1292, 0.6242], ["O", 0.3684, 0.6508, 0.2309], ["Sr", 0.9806, 0.6792, 0.2927], ["O", 0.1664, 0.2061, 0.8458], ["Al", 0.5363, 0.8537, 0.7365], ["O", 0.3009, 0.632, 0.8492], ["Al", 0.4069, 0.5842, 0.3625], ["Al", 0.2256, 0.2102, 0.1905], ["Sr", 0.397, 0.9787, 0.5519], ["Al", 0.9119, 0.4305, 0.3375], ["O", 0.0365, 0.5046, 0.3672], ["O", 0.9585, 0.7549, 0.4733], ["O", 0.7277, 0.8129, 0.4422], ["O", 0.4062, 0.9126, 0.7517], ["Al", 0.7472, 0.5856, 0.1898], ["Sr", 0.5915, 0.4799, 0.7375], ["O", 0.0794, 0.6434, 0.9061], ["Sr", 0.8923, 0.1176, 0.4765], ["Al", 0.1439, 0.1497, 0.5755], ["O", 0.8828, 0.9551, 0.3272]]}, "run_times": ["r²SCAN and HSE06 on the channel's crystal in our DFT code (8 atoms): 8 s on 16 vCPUs (Intel Xeon).", "melt and quench of the insulator on the channel with PET-MAD, 10 runs (288 atoms): 897 to 3,015 s each on 16 vCPUs (AMD EPYC, Intel Xeon).", "r²SCAN relaxation of the stack in our DFT code, 10 runs (384 atoms): 194 to 441 s each on 16 vCPUs (AMD EPYC, Intel Xeon).", "melt, quench and vibrations of the glass with PET-MAD, on its energy's gradient, 6 runs (108 atoms): 2,146 to 4,028 s each on 4 vCPUs (AMD EPYC, Intel Xeon).", "r²SCAN relaxation of the glass in our DFT code, 6 runs (108 atoms): 80 to 471 s each on 16 vCPUs (AMD EPYC, Intel Xeon).", "levels of the glass in our DFT code, once with HSE06 and twice with dielectric-dependent PBE0, 6 runs (108 atoms): 180 to 767 s each on 16 vCPUs (AMD EPYC, Intel Xeon)."]}